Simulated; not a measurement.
{"formula": "Sc2Pd5Al", "space_group": "Pbam", "property": "relaxed structure and formation energy", "method": {"name": "r²SCAN", "program": "dft", "known_error": "On alloys and other crystals with few anions or none in our tests, it missed measured formation enthalpies by 0.05 eV per atom and volumes by 1.5% on average. Its competing phases and elements may have used any of our builds. Put on one zero, their energies agreed within 0.13 meV per atom in nine of ten, but about one magnetic run in fifty ended in another state."}, "notes": ["A learned potential took the relaxation's first steps, and DFT finished it. No distortion of lower symmetry was looked for, except any that an order of spins or orbitals brings, so the crystal may be unstable against one.", "The hull is built from a list of measured and predicted phases of these elements, in the same method. Most of those were relaxed by a learned potential and then loosely by DFT, which in a few left the potential's cell as it was.", "In our tests the cohesive energies of 22 transition metals missed by 0.4 eV per atom on average, and a compound carries its elements' errors in proportion.", "The states at the Fermi level are averaged over about 0.1 eV.", "A label such as Pd1 counts that element's sites, in the structure's order.", "The formation energy is relative to hcp Sc (ferromagnetic in r²SCAN, unlike the real metal; the moments lower that metal by about 40 meV per Sc atom), fcc Pd (ferromagnetic in r²SCAN, unlike the real metal; the moments lower that metal by about 10 meV per Pd atom) and fcc Al.", "Our list of phases has no other structure of this formula, so none was compared."], "structure": {"cell": {"a": 5.587, "b": 10.922, "c": 4.135}, "sites": [["Sc", "4g", 0.1786, 0.1416, 0], ["Pd", "2b", 0, 0, 0.5], ["Pd", "4g", 0.1834, 0.3948, 0], ["Pd", "4h", 0.0715, 0.7446, 0.5], ["Al", "2d", 0, 0.5, 0.5]], "relaxed_in": "r²SCAN", "before_relaxation": {"source": "a calculated one from the Alexandria database", "space_group": "Pbam", "cell": {"a": 5.622, "b": 11.024, "c": 4.167}, "sites": [["Sc", "4g", 0.1798, 0.1415, 0], ["Pd", "2b", 0, 0, 0.5], ["Pd", "4g", 0.1839, 0.3948, 0], ["Pd", "4h", 0.0704, 0.7444, 0.5], ["Al", "2d", 0, 0.5, 0.5]]}}, "values": {"formation_energy_eV_per_atom": -0.934, "energy_above_hull_meV_per_atom": 0, "cohesive_energy_eV_per_atom": 4.95, "band_gap_eV": 0.0, "states_at_fermi_level_per_eV_per_atom": 0.69, "unenhanced_sommerfeld_coefficient_mJ_per_K2_per_mol_of_atoms": 1.64, "density_g_per_cm3": 8.54, "volume_Å3_per_atom": 15.77, "magnetic_order": "none", "dimensions_of_bonding": 3, "is_polar": false, "nearest_neighbours_Å": {"Pd–Al": 2.58, "Sc–Pd": 2.74}, "neighbours": {"Sc": "10 Pd at 2.74 to 2.85 Å and 2 Al at 3.14 Å [cuboctahedron]", "Pd1": "4 Sc at 2.77 Å, 2 Al at 2.79 Å and 6 Pd (2 at 2.82 and 4 at 2.95 Å) [cuboctahedron]", "Pd2": "2 Al at 2.58 Å, 4 Sc (1 at 2.77, 2 at 2.80 and 1 at 2.85 Å) and 7 Pd at 2.94 to 3.08 Å", "Pd3": "1 Al at 2.70 Å, 4 Sc (2 at 2.74 and 2 at 2.79 Å) and 7 Pd at 2.80 to 2.97 Å [cuboctahedron]", "Al": "8 Pd (4 at 2.58, 2 at 2.70 and 2 at 2.79 Å) and 4 Sc at 3.14 Å [distorted cuboctahedron]"}, "shortest_distances_of_other_pairs_Å": {"Sc–Sc": 3.66}, "lowest_mixture_of_other_formulas": [{"formula": "Sc3Pd5", "space_group": "Cmcm", "share_of_atoms": 0.5, "formation_energy_eV_per_atom": -0.917, "structure_is_from": "OQMD"}, {"formula": "ScPd5Al2", "space_group": "I4/mmm", "share_of_atoms": 0.5, "formation_energy_eV_per_atom": -0.944, "structure_is_by_analogy": true}], "energy_above_that_mixture_meV_per_atom": -4}, "notes_on_the_results": {"notes": ["The relaxed crystal is itself among the listed phases, one from Alexandria.", "No lower state came from starting with parallel spins."]}, "run_times": {"relaxation_and_ground_state": ["The learned potential PET-MAD, first guess at the structure, which DFT may not use (16 atoms): 12 s on 4 vCPUs (AMD EPYC).", "r²SCAN single point, 2 runs (16 atoms): 16 s (140 k-points, light settings) and 18 s (40 k-points, spin-polarised) on 4 vCPUs.", "r²SCAN single point, 3 runs (16 atoms): from 7 s (140 k-points, spin-polarised, light settings) to 14 s (378 k-points) on 16 vCPUs (AMD EPYC), summing to 31 s.", "r²SCAN relaxation (16 atoms, 168 k-points, 5 steps): 16 s on 16 vCPUs (AMD EPYC).", "r²SCAN single point with band energies (16 atoms, 180 k-points, bands at 158 k-points): 22 s on 16 vCPUs (AMD EPYC).", "Together these used 21 vCPU-minutes."]}}